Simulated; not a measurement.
{"formula": "FeCr2O4", "space_group": "Fd-3m", "property": "the elastic constants, and the bulk, shear and Young's moduli", "method": {"name": "small strains, starting from the crystal as relaxed in BEEF-vdW", "program": "VASP 6.6.1", "run_in": "BEEF-vdW", "as_run": ["VASP strained the relaxed crystal, in BEEF-vdW."], "in_general": "The cell is strained slightly along each independent direction, its atoms are relaxed, and the elastic constants are read from the stresses, in the ground state's own method and magnetic order. The moduli are Hill's means for a dense polycrystal at 0 K. They say how a perfect crystal gives at first, and nothing of when it yields or breaks. Our DFT code, VASP or ABINIT gives the forces and stresses, and our own scripts fit the constants to them. Outside our DFT code they also relax the atoms, and they correct VASP's stress for its cutoff.", "caveats": ["The ground state's runs didn't search the filling of the open d or f shell, so a state of lower energy, perhaps with a gap, may have been missed."]}, "notes": ["VASP strained the relaxed crystal, in BEEF-vdW."], "structure": {"origin_choice": 2, "cell": {"a": 8.45}, "sites": [["Fe", "8a", 0.125, 0.125, 0.125], ["Cr", "16d", 0.5, 0.5, 0.5], ["O", "32e", 0.2615, 0.2615, 0.2615]], "relaxed_in": "BEEF-vdW", "starting_structure": "a measured one from the Crystallography Open Database"}, "values": {"bulk_modulus_in_GPa": 160, "shear_modulus_in_GPa": 60, "Young's_modulus_in_GPa": 160}, "notes_on_the_results": {"notes": ["Elastic constants in GPa (atoms relaxed under strains of about 2%): C₁₁ = 209, C₁₂ = 136, C₄₄ = 83.6.", "A polycrystal, by Hill's mean: bulk modulus 160 GPa, shear modulus 60.0 GPa, Young's modulus 160 GPa, Poisson's ratio 0.33."]}, "run_times": {"this_calculation": ["The learned potential PET-OMat, finite-difference Hessian to precondition DFT's relaxation, 3 runs (14 atoms): 11 to 12 s each on 4 vCPUs (AMD EPYC), summing to 35 s.", "VASP, BEEF-vdW relaxation in a fixed cell for the elastic constants, 3 runs (14 atoms, 10×10×10 k-mesh, spin-polarised): from 10 min (2 steps) to 95 min (5 steps) on 16 vCPUs (AMD EPYC), summing to 3.2 h.", "Together these used 52 vCPU-hours."]}}